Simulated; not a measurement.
{"formula": "TlBe2PuF8", "space_group": "P-1", "property": "Bader charges", "method": {"name": "r²SCAN+U (U = 1 eV on Pu), with Bader's analysis of the density", "program": "our DFT code", "known_error": "In our tests on over 100 crystals, our DFT code's and VASP's mean charges of an element differed by 0.01 e in the median, and by about 0.3 e at most, in perchlorates, where our DFT code's match a calculation with all the electrons."}, "notes": ["A Bader charge is not an oxidation state: in a salt it's usually smaller, and in an alloy it also counts how the atoms share the space.", "Our own script averages the atoms' charges, and gives any maximum of the density on a bond between two like atoms of a non-metal or metalloid to those atoms.", "The values leave out spin–orbit coupling.", "The remaining notes are on the crystal's structure and ground state.", "An order of f orbitals can distort a crystal far more here than it really does.", "With spin–orbit coupling a gap in r²SCAN+U is usually too narrow, so it needn't be nearer the real one than the gap without.", "r²SCAN+U can choose the wrong magnetic order, or give one to a crystal that really has none."], "caution": "The crystal's structure or ground state is in some doubt; see the notes after the results.", "structure": {"cell": {"a": 4.397, "b": 4.908, "c": 9.216, "alpha": 96.07, "beta": 96.26, "gamma": 115.54}, "sites": [["Tl", "1a", 0, 0, 0], ["Be", "2i", 0.4783, 0.8124, 0.2718], ["Pu", "1g", 0, 0.5, 0.5], ["F", "2i", 0.2044, 0.8685, 0.7082], ["F", "2i", 0.2128, 0.8764, 0.3532], ["F", "2i", 0.3567, 0.67, 0.113], ["F", "2i", 0.4607, 0.4058, 0.6242]], "relaxed_in": "r²SCAN+U (U = 1 eV on Pu)", "starting_structure": "a calculated one from the Alexandria database"}, "values": {"mean_charges_e": {"Tl": 0.92, "Be": 1.78, "Pu": 2.38, "F": -0.86}, "mean_basin_volumes_Å3": {"Tl": 31.2, "Be": 1.3, "Pu": 18.0, "F": 15.2}}, "ground_state": {"method": "r²SCAN+U", "program": "our DFT code", "energy_above_hull_meV_per_atom": 67, "magnetic_order": "ferromagnetic", "kind_of_order_is_decided_in_this_method": false}, "notes_on_the_results": {"notes": ["The remaining notes are on the crystal's structure and ground state.", "The crystal's relaxation began in space group R-3 with 12 atoms in the primitive cell, and didn't keep that symmetry.", "The ground state's moments on plutonium are the spins alone, without the orbital moments that spin–orbit coupling brings. The real moments on plutonium, and their order, may be quite different, or they may vanish.", "The magnetic order is undecided, since the lowest states are too close to rank with confidence.", "The gap depends on the order: in r²SCAN+U and on the same k-points, another state, with opposed spins and no net moment, has a gap that is 0.07 eV wider."]}, "run_times": {"this_property": ["Our DFT code, r²SCAN+U single point with Bader charges (12 atoms, 224 k-points, spin-polarised): 92 s on 16 vCPUs (Intel Xeon)."]}}